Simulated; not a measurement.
{"formula": "Nd(BF4)3", "space_group": "P6_3/m", "property": "refractive index and optical absorption", "method": {"name": "r²SCAN by independent particles, moved to HSE06's gap, without excitons, local fields, phonons or spin–orbit coupling", "program": "our DFT code", "known_error": "We have no test with 4f electrons held in the core, and in our tests on 54 other crystals with direct gaps over 1.2 eV, it missed the refractive index measured below the gap by 3% on average."}, "notes": ["The 4f electrons of Nd are held in the core, so every transition from or to them is missing, and the real crystal can absorb light below these onsets.", "The onsets rest on HSE06's gap, which is too narrow in such halides, and leave out excitons, which lower a real edge and so take back part of that error. In our tests on five, that gap lay from 1.5 eV under the measured edge of absorption to 0.3 above it.", "The remaining notes are on the crystal's structure and ground state.", "Nd is calculated as trivalent, with its 4f electrons held in the core, so their moment and levels are left out. Its PAW file is pslibrary's, regenerated with an added f projector that was set by agreement with VASP.", "The gap in r²SCAN is usually too narrow, but the 4f levels that are left out, above all Pr's and Tb's, can really lie inside a wide gap, and make the real one narrower still."], "values": {"refractive_index_at_long_wavelengths": 1.38, "electronic_permittivity": 1.9, "refractive_index_at_589_nm": 1.38, "birefringence_at_long_wavelengths": 0.001, "birefringence_at_589_nm": 0.001, "abbe_number": 130, "onset_of_direct_absorption_at_1_per_μm_eV": 10.3, "onset_above_band_gap_eV": 0.08, "onset_of_direct_absorption_at_10_per_μm_eV": 10.41, "direct_absorption_at_589_nm_per_μm": 0, "efficiency_of_an_ideal_solar_cell_0.5_μm_thick_by_direct_absorption_percent": 0.0}, "structure": {"cell": {"a": 9.02, "c": 5.776}, "sites": [["Nd", "2c", "1/3", "2/3", 0.25], ["B", "6h", 0.3837, 0.0926, 0.25], ["F", "6h", 0.0282, 0.471, 0.25], ["F", "6h", 0.2139, 0.0166, 0.25], ["F", "12i", 0.1998, 0.741, 0.5523]], "relaxed_in": "r²SCAN", "starting_structure": "a guess, made by putting other elements into another crystal's structure, and relaxing or resizing it with learned potentials"}, "ground_state": {"method": "r²SCAN", "program": "our DFT code", "energy_above_hull_meV_per_atom": 0, "magnetic_order_without_4f_moments": "none"}, "notes_on_the_results": {"notes": ["Every transition is moved up by 1.53 eV, which makes the least direct gap 10.24 eV, as in HSE06. That is also its band gap, to within 0.02 eV.", "The transition across r²SCAN's least direct gap, at Γ, is weak: its Kane energy 2|p|²/m is 0.02 eV, as a mean over polarisations (0.00 across c and 0.05 along c). Several states lie at each end, and the Kane energy is summed over those at one end. The first transition at that point whose mean Kane energy is 1 eV or more lies 0.94 eV higher.", "The polarisations' onsets lie close together: their spread, from where one reaches 1 per μm to where all do, is 0.02 eV.", "Up to 17 eV, the mean ε₂, smoothed by 0.1 eV, has peaks of 0.47 at 10.5 eV, 0.74 at 11.2 eV, 1.6 at 11.8 eV and 1.5 at 15.6 eV."]}, "run_times": {"this_property": ["Our DFT code, HSE06 single point with band energies (32 atoms, 16 k-points, bands at 2 k-points): 90 s on 16 vCPUs (Intel Xeon).", "Our DFT code, r²SCAN single point with independent-particle optics (32 atoms, 45 k-points, 229 bands, k·p interpolation between the k-points): 61 s on 4 vCPUs (AMD EPYC).", "Our DFT code, r²SCAN single point with independent-particle optics (32 atoms, 45 k-points, 1 k-point for the optics, 89 empty bands): 12 s on 4 vCPUs (AMD EPYC).", "Together these used 29 vCPU-minutes."]}}